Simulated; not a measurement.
{"series": "on β-Si₃N₄(0001) with 6.0 NH₂ and 6.0 NH per nm²: a precursor of Si binds at N–H and loses Me as CH₄", "what_changes": "the rest of the precursor", "about": "These values are gathered from the members' own records, and the series may have further members that aren't given here. A pair of members is compared in the methods that have both. The methods disagree on it if two put it in opposite orders, each by more than any stated margin, and it's otherwise too close to tell if one is within that margin. Signs are counted likewise. A percentage is null where the mean size is within the margin. Agreement between methods doesn't show that they're right.", "quantities": [{"quantity": "the barrier from the lowest earlier minimum on the surface to the saddle, in eV", "methods_and_checks": ["Plane-wave PAW DFT on slabs in VASP 6.6.1, with no zero-point terms. A learned potential proposed the structures, r²SCAN+rVV10 converged them, and any other method is a single point on those. This sort of step missed our check against measurements. Against 4 measured apparent activation energies, of silanes with silica's OH and of water with Al–CH₃, with zero-point terms added, r²SCAN+rVV10 was off by 0.27 eV on average (31% of their mean size), and too low in 2. On the same structures the error was 0.26 eV (30%) in HSE06-D3(BJ), 0.28 eV (33%) in rev-vdW-DF2, 0.48 eV (56%) in RPBE. Of 5 differences over 0.3 eV between those cases, r²SCAN+rVV10 had the right sign in 3, and was off by 0.45 eV (55%) on average. One reference was measured in supercritical CO₂, and one is our slope through two measured rates. No barrier of a metal precursor, or on a nitride, was checked. As a rough test of energies, one molecule's ligand exchanges in r²SCAN+rVV10 released this share of a whole cycle's measured heat, which includes the film's condensation: 72% for Al₂O₃. These checks, and any counts of repeated searches, are from calculations in our DFT code, another code. On our DFT code's structures for 81 cases, VASP's barriers and energies differed from that code's by a mean 0.016 eV in r²SCAN+rVV10 (1.4% of their mean size), by 0.009 eV or less in HSE06-D3(BJ) and RPBE (under 1%), and by 0.031 eV in rev-vdW-DF2 (3%). In the 38 quickest of 64 cases that were repeated whole, r²SCAN+rVV10's values differed by a median 0.013 eV (1%). But three of those searches ended with another path or site, and had values up to fourfold, or 1.5 eV, apart. RPBE has no dispersion term, so can put a state that dispersion binds, as it does a large adsorbed molecule, far too high. The methods' agreement is therefore also counted without it. A value “on a cluster” is a hybrid's on the slab, corrected to the named method on a cluster that is cut from it, and so isn't independent of that hybrid's."], "members": [{"member": "SiMe₃(NHSiMe₃)", "r²SCAN+rVV10": 2.35, "CCSD(T) on a cluster": 2.41, "HSE06-D3(BJ)": 2.33, "rev-vdW-DF2": 2.31, "RPBE": 2.9, "ωB97M-V on a cluster": 2.39}, {"member": "SiMe₄", "r²SCAN+rVV10": 2.35, "CCSD(T) on a cluster": 2.45, "HSE06-D3(BJ)": 2.33, "rev-vdW-DF2": 2.33, "RPBE": 3.01, "ωB97M-V on a cluster": 2.42}], "agreement": {"margin": 0.03, "all methods but CCSD(T) on a cluster and RPBE and ωB97M-V on a cluster": {"on_each_member's_sign": {"agree": 2, "disagree": 0}, "on_each_pair's_order": {"agree": 0, "disagree": 0, "too_close_to_tell": 1}}, "all methods": {"on_each_member's_sign": {"agree": 2, "disagree": 0}, "on_each_pair's_order": {"agree": 0, "disagree": 0, "too_close_to_tell": 1}}, "HSE06-D3(BJ) against r²SCAN+rVV10": {"on_each_member's_sign": {"agree": 2, "disagree": 0}, "on_each_pair's_order": {"agree": 0, "disagree": 0, "too_close_to_tell": 1}, "mean_difference": -0.02, "mean_absolute_difference_as_percent_of_the_mean_size": 0.9, "mean_absolute_difference_in_changes_between_members_as_percent_of_their_mean_size": null}, "rev-vdW-DF2 against r²SCAN+rVV10": {"on_each_member's_sign": {"agree": 2, "disagree": 0}, "on_each_pair's_order": {"agree": 0, "disagree": 0, "too_close_to_tell": 1}, "mean_difference": -0.03, "mean_absolute_difference_as_percent_of_the_mean_size": 1.3, "mean_absolute_difference_in_changes_between_members_as_percent_of_their_mean_size": null}, "CCSD(T) on a cluster against r²SCAN+rVV10": {"on_each_member's_sign": {"agree": 2, "disagree": 0}, "on_each_pair's_order": {"agree": 0, "disagree": 0, "too_close_to_tell": 1}, "mean_difference": 0.08, "mean_absolute_difference_as_percent_of_the_mean_size": 3.4, "mean_absolute_difference_in_changes_between_members_as_percent_of_their_mean_size": null}, "RPBE against r²SCAN+rVV10": {"on_each_member's_sign": {"agree": 2, "disagree": 0}, "on_each_pair's_order": {"agree": 0, "disagree": 0, "too_close_to_tell": 1}, "mean_difference": 0.605, "mean_absolute_difference_as_percent_of_the_mean_size": 25.7, "mean_absolute_difference_in_changes_between_members_as_percent_of_their_mean_size": null}, "ωB97M-V on a cluster against r²SCAN+rVV10": {"on_each_member's_sign": {"agree": 2, "disagree": 0}, "on_each_pair's_order": {"agree": 0, "disagree": 0, "too_close_to_tell": 1}, "mean_difference": 0.055, "mean_absolute_difference_as_percent_of_the_mean_size": 2.3, "mean_absolute_difference_in_changes_between_members_as_percent_of_their_mean_size": null}}}, {"quantity": "the largest rise on the whole way from the reactants to the products, any desorption included, in eV", "methods_and_checks": ["Plane-wave PAW DFT on slabs in VASP 6.6.1, with no zero-point terms. A learned potential proposed the structures, r²SCAN+rVV10 converged them, and any other method is a single point on those. This sort of step missed our check against measurements. Against 4 measured apparent activation energies, of silanes with silica's OH and of water with Al–CH₃, with zero-point terms added, r²SCAN+rVV10 was off by 0.27 eV on average (31% of their mean size), and too low in 2. On the same structures the error was 0.26 eV (30%) in HSE06-D3(BJ), 0.28 eV (33%) in rev-vdW-DF2, 0.48 eV (56%) in RPBE. Of 5 differences over 0.3 eV between those cases, r²SCAN+rVV10 had the right sign in 3, and was off by 0.45 eV (55%) on average. One reference was measured in supercritical CO₂, and one is our slope through two measured rates. No barrier of a metal precursor, or on a nitride, was checked. As a rough test of energies, one molecule's ligand exchanges in r²SCAN+rVV10 released this share of a whole cycle's measured heat, which includes the film's condensation: 72% for Al₂O₃. These checks, and any counts of repeated searches, are from calculations in our DFT code, another code. On our DFT code's structures for 81 cases, VASP's barriers and energies differed from that code's by a mean 0.016 eV in r²SCAN+rVV10 (1.4% of their mean size), by 0.009 eV or less in HSE06-D3(BJ) and RPBE (under 1%), and by 0.031 eV in rev-vdW-DF2 (3%). In the 38 quickest of 64 cases that were repeated whole, r²SCAN+rVV10's values differed by a median 0.013 eV (1%). But three of those searches ended with another path or site, and had values up to fourfold, or 1.5 eV, apart. RPBE has no dispersion term, so can put a state that dispersion binds, as it does a large adsorbed molecule, far too high. The methods' agreement is therefore also counted without it. A value “on a cluster” is a hybrid's on the slab, corrected to the named method on a cluster that is cut from it, and so isn't independent of that hybrid's."], "members": [{"member": "SiMe₃(NHSiMe₃)", "r²SCAN+rVV10": 2.35, "CCSD(T) on a cluster": 2.41, "HSE06-D3(BJ)": 2.33, "rev-vdW-DF2": 2.31, "RPBE": 3.26, "ωB97M-V on a cluster": 2.39}, {"member": "SiMe₄", "r²SCAN+rVV10": 2.35, "CCSD(T) on a cluster": 2.45, "HSE06-D3(BJ)": 2.33, "rev-vdW-DF2": 2.33, "RPBE": 3.19, "ωB97M-V on a cluster": 2.42}], "agreement": {"margin": 0.03, "all methods but CCSD(T) on a cluster and RPBE and ωB97M-V on a cluster": {"on_each_member's_sign": {"agree": 2, "disagree": 0}, "on_each_pair's_order": {"agree": 0, "disagree": 0, "too_close_to_tell": 1}}, "all methods": {"on_each_member's_sign": {"agree": 2, "disagree": 0}, "on_each_pair's_order": {"agree": 0, "disagree": 1}}, "HSE06-D3(BJ) against r²SCAN+rVV10": {"on_each_member's_sign": {"agree": 2, "disagree": 0}, "on_each_pair's_order": {"agree": 0, "disagree": 0, "too_close_to_tell": 1}, "mean_difference": -0.02, "mean_absolute_difference_as_percent_of_the_mean_size": 0.9, "mean_absolute_difference_in_changes_between_members_as_percent_of_their_mean_size": null}, "rev-vdW-DF2 against r²SCAN+rVV10": {"on_each_member's_sign": {"agree": 2, "disagree": 0}, "on_each_pair's_order": {"agree": 0, "disagree": 0, "too_close_to_tell": 1}, "mean_difference": -0.03, "mean_absolute_difference_as_percent_of_the_mean_size": 1.3, "mean_absolute_difference_in_changes_between_members_as_percent_of_their_mean_size": null}, "CCSD(T) on a cluster against r²SCAN+rVV10": {"on_each_member's_sign": {"agree": 2, "disagree": 0}, "on_each_pair's_order": {"agree": 0, "disagree": 0, "too_close_to_tell": 1}, "mean_difference": 0.08, "mean_absolute_difference_as_percent_of_the_mean_size": 3.4, "mean_absolute_difference_in_changes_between_members_as_percent_of_their_mean_size": null}, "RPBE against r²SCAN+rVV10": {"on_each_member's_sign": {"agree": 2, "disagree": 0}, "on_each_pair's_order": {"agree": 0, "disagree": 0, "too_close_to_tell": 1}, "mean_difference": 0.875, "mean_absolute_difference_as_percent_of_the_mean_size": 37.2, "mean_absolute_difference_in_changes_between_members_as_percent_of_their_mean_size": null}, "ωB97M-V on a cluster against r²SCAN+rVV10": {"on_each_member's_sign": {"agree": 2, "disagree": 0}, "on_each_pair's_order": {"agree": 0, "disagree": 0, "too_close_to_tell": 1}, "mean_difference": 0.055, "mean_absolute_difference_as_percent_of_the_mean_size": 2.3, "mean_absolute_difference_in_changes_between_members_as_percent_of_their_mean_size": null}}}, {"quantity": "the saddle's energy from the gas, in eV", "methods_and_checks": ["Plane-wave PAW DFT on slabs in VASP 6.6.1, with no zero-point terms. A learned potential proposed the structures, r²SCAN+rVV10 converged them, and any other method is a single point on those. This sort of step missed our check against measurements. Against 4 measured apparent activation energies, of silanes with silica's OH and of water with Al–CH₃, with zero-point terms added, r²SCAN+rVV10 was off by 0.27 eV on average (31% of their mean size), and too low in 2. On the same structures the error was 0.26 eV (30%) in HSE06-D3(BJ), 0.28 eV (33%) in rev-vdW-DF2, 0.48 eV (56%) in RPBE. Of 5 differences over 0.3 eV between those cases, r²SCAN+rVV10 had the right sign in 3, and was off by 0.45 eV (55%) on average. One reference was measured in supercritical CO₂, and one is our slope through two measured rates. No barrier of a metal precursor, or on a nitride, was checked. As a rough test of energies, one molecule's ligand exchanges in r²SCAN+rVV10 released this share of a whole cycle's measured heat, which includes the film's condensation: 72% for Al₂O₃. These checks, and any counts of repeated searches, are from calculations in our DFT code, another code. On our DFT code's structures for 81 cases, VASP's barriers and energies differed from that code's by a mean 0.016 eV in r²SCAN+rVV10 (1.4% of their mean size), by 0.009 eV or less in HSE06-D3(BJ) and RPBE (under 1%), and by 0.031 eV in rev-vdW-DF2 (3%). In the 38 quickest of 64 cases that were repeated whole, r²SCAN+rVV10's values differed by a median 0.013 eV (1%). But three of those searches ended with another path or site, and had values up to fourfold, or 1.5 eV, apart. RPBE has no dispersion term, so can put a state that dispersion binds, as it does a large adsorbed molecule, far too high. The methods' agreement is therefore also counted without it. A value “on a cluster” is a hybrid's on the slab, corrected to the named method on a cluster that is cut from it, and so isn't independent of that hybrid's."], "members": [{"member": "SiMe₃(NHSiMe₃)", "r²SCAN+rVV10": 1.73, "CCSD(T) on a cluster": 1.72, "HSE06-D3(BJ)": 1.62, "rev-vdW-DF2": 1.76, "RPBE": 3.26, "ωB97M-V on a cluster": 1.71}, {"member": "SiMe₄", "r²SCAN+rVV10": 1.91, "CCSD(T) on a cluster": 1.98, "HSE06-D3(BJ)": 1.86, "rev-vdW-DF2": 1.94, "RPBE": 3.19, "ωB97M-V on a cluster": 1.96}], "agreement": {"margin": 0.03, "all methods but CCSD(T) on a cluster and RPBE and ωB97M-V on a cluster": {"on_each_member's_sign": {"agree": 2, "disagree": 0}, "on_each_pair's_order": {"agree": 1, "disagree": 0}}, "all methods": {"on_each_member's_sign": {"agree": 2, "disagree": 0}, "on_each_pair's_order": {"agree": 0, "disagree": 1}}, "HSE06-D3(BJ) against r²SCAN+rVV10": {"on_each_member's_sign": {"agree": 2, "disagree": 0}, "on_each_pair's_order": {"agree": 1, "disagree": 0}, "mean_difference": -0.08, "mean_absolute_difference_as_percent_of_the_mean_size": 4.4, "mean_absolute_difference_in_changes_between_members_as_percent_of_their_mean_size": 33.3}, "rev-vdW-DF2 against r²SCAN+rVV10": {"on_each_member's_sign": {"agree": 2, "disagree": 0}, "on_each_pair's_order": {"agree": 1, "disagree": 0}, "mean_difference": 0.03, "mean_absolute_difference_as_percent_of_the_mean_size": 1.6, "mean_absolute_difference_in_changes_between_members_as_percent_of_their_mean_size": 0.0}, "CCSD(T) on a cluster against r²SCAN+rVV10": {"on_each_member's_sign": {"agree": 2, "disagree": 0}, "on_each_pair's_order": {"agree": 1, "disagree": 0}, "mean_difference": 0.03, "mean_absolute_difference_as_percent_of_the_mean_size": 2.2, "mean_absolute_difference_in_changes_between_members_as_percent_of_their_mean_size": 44.4}, "RPBE against r²SCAN+rVV10": {"on_each_member's_sign": {"agree": 2, "disagree": 0}, "on_each_pair's_order": {"agree": 0, "disagree": 1}, "mean_difference": 1.4, "mean_absolute_difference_as_percent_of_the_mean_size": 77.2, "mean_absolute_difference_in_changes_between_members_as_percent_of_their_mean_size": 138.9}, "ωB97M-V on a cluster against r²SCAN+rVV10": {"on_each_member's_sign": {"agree": 2, "disagree": 0}, "on_each_pair's_order": {"agree": 1, "disagree": 0}, "mean_difference": 0.015, "mean_absolute_difference_as_percent_of_the_mean_size": 1.9, "mean_absolute_difference_in_changes_between_members_as_percent_of_their_mean_size": 38.9}}}, {"quantity": "the adsorption energy, in eV", "methods_and_checks": ["Plane-wave PAW DFT on slabs in VASP 6.6.1, with no zero-point terms. A learned potential proposed the structures, r²SCAN+rVV10 converged them, and any other method is a single point on those. This sort of step missed our check against measurements. Against 4 measured apparent activation energies, of silanes with silica's OH and of water with Al–CH₃, with zero-point terms added, r²SCAN+rVV10 was off by 0.27 eV on average (31% of their mean size), and too low in 2. On the same structures the error was 0.26 eV (30%) in HSE06-D3(BJ), 0.28 eV (33%) in rev-vdW-DF2, 0.48 eV (56%) in RPBE. Of 5 differences over 0.3 eV between those cases, r²SCAN+rVV10 had the right sign in 3, and was off by 0.45 eV (55%) on average. One reference was measured in supercritical CO₂, and one is our slope through two measured rates. No barrier of a metal precursor, or on a nitride, was checked. As a rough test of energies, one molecule's ligand exchanges in r²SCAN+rVV10 released this share of a whole cycle's measured heat, which includes the film's condensation: 72% for Al₂O₃. These checks, and any counts of repeated searches, are from calculations in our DFT code, another code. On our DFT code's structures for 81 cases, VASP's barriers and energies differed from that code's by a mean 0.016 eV in r²SCAN+rVV10 (1.4% of their mean size), by 0.009 eV or less in HSE06-D3(BJ) and RPBE (under 1%), and by 0.031 eV in rev-vdW-DF2 (3%). In the 38 quickest of 64 cases that were repeated whole, r²SCAN+rVV10's values differed by a median 0.013 eV (1%). But three of those searches ended with another path or site, and had values up to fourfold, or 1.5 eV, apart. RPBE has no dispersion term, so can put a state that dispersion binds, as it does a large adsorbed molecule, far too high. The methods' agreement is therefore also counted without it. A value “on a cluster” is a hybrid's on the slab, corrected to the named method on a cluster that is cut from it, and so isn't independent of that hybrid's."], "members": [{"member": "SiMe₃(NHSiMe₃)", "r²SCAN+rVV10": -0.63, "CCSD(T) on a cluster": -0.68, "HSE06-D3(BJ)": -0.71, "rev-vdW-DF2": -0.55, "RPBE": 0.36, "ωB97M-V on a cluster": -0.68}, {"member": "SiMe₄", "r²SCAN+rVV10": -0.43, "CCSD(T) on a cluster": -0.46, "HSE06-D3(BJ)": -0.48, "rev-vdW-DF2": -0.39, "RPBE": 0.19, "ωB97M-V on a cluster": -0.46}], "agreement": {"margin": 0.03, "all methods but CCSD(T) on a cluster and RPBE and ωB97M-V on a cluster": {"on_each_member's_sign": {"agree": 2, "disagree": 0}, "on_each_pair's_order": {"agree": 1, "disagree": 0}}, "all methods": {"on_each_member's_sign": {"agree": 0, "disagree": 2}, "on_each_pair's_order": {"agree": 0, "disagree": 1}}, "HSE06-D3(BJ) against r²SCAN+rVV10": {"on_each_member's_sign": {"agree": 2, "disagree": 0}, "on_each_pair's_order": {"agree": 1, "disagree": 0}, "mean_difference": -0.065, "mean_absolute_difference_as_percent_of_the_mean_size": 12.3, "mean_absolute_difference_in_changes_between_members_as_percent_of_their_mean_size": 15.0}, "rev-vdW-DF2 against r²SCAN+rVV10": {"on_each_member's_sign": {"agree": 2, "disagree": 0}, "on_each_pair's_order": {"agree": 1, "disagree": 0}, "mean_difference": 0.06, "mean_absolute_difference_as_percent_of_the_mean_size": 11.3, "mean_absolute_difference_in_changes_between_members_as_percent_of_their_mean_size": 20.0}, "CCSD(T) on a cluster against r²SCAN+rVV10": {"on_each_member's_sign": {"agree": 2, "disagree": 0}, "on_each_pair's_order": {"agree": 1, "disagree": 0}, "mean_difference": -0.04, "mean_absolute_difference_as_percent_of_the_mean_size": 7.5, "mean_absolute_difference_in_changes_between_members_as_percent_of_their_mean_size": 10.0}, "RPBE against r²SCAN+rVV10": {"on_each_member's_sign": {"agree": 0, "disagree": 2}, "on_each_pair's_order": {"agree": 0, "disagree": 1}, "mean_difference": 0.805, "mean_absolute_difference_as_percent_of_the_mean_size": 151.9, "mean_absolute_difference_in_changes_between_members_as_percent_of_their_mean_size": 185.0}, "ωB97M-V on a cluster against r²SCAN+rVV10": {"on_each_member's_sign": {"agree": 2, "disagree": 0}, "on_each_pair's_order": {"agree": 1, "disagree": 0}, "mean_difference": -0.04, "mean_absolute_difference_as_percent_of_the_mean_size": 7.5, "mean_absolute_difference_in_changes_between_members_as_percent_of_their_mean_size": 10.0}}}, {"quantity": "the reaction energy, in eV", "methods_and_checks": ["Plane-wave PAW DFT on slabs in VASP 6.6.1, with no zero-point terms. A learned potential proposed the structures, r²SCAN+rVV10 converged them, and any other method is a single point on those. This sort of step missed our check against measurements. Against 4 measured apparent activation energies, of silanes with silica's OH and of water with Al–CH₃, with zero-point terms added, r²SCAN+rVV10 was off by 0.27 eV on average (31% of their mean size), and too low in 2. On the same structures the error was 0.26 eV (30%) in HSE06-D3(BJ), 0.28 eV (33%) in rev-vdW-DF2, 0.48 eV (56%) in RPBE. Of 5 differences over 0.3 eV between those cases, r²SCAN+rVV10 had the right sign in 3, and was off by 0.45 eV (55%) on average. One reference was measured in supercritical CO₂, and one is our slope through two measured rates. No barrier of a metal precursor, or on a nitride, was checked. As a rough test of energies, one molecule's ligand exchanges in r²SCAN+rVV10 released this share of a whole cycle's measured heat, which includes the film's condensation: 72% for Al₂O₃. These checks, and any counts of repeated searches, are from calculations in our DFT code, another code. On our DFT code's structures for 81 cases, VASP's barriers and energies differed from that code's by a mean 0.016 eV in r²SCAN+rVV10 (1.4% of their mean size), by 0.009 eV or less in HSE06-D3(BJ) and RPBE (under 1%), and by 0.031 eV in rev-vdW-DF2 (3%). In the 38 quickest of 64 cases that were repeated whole, r²SCAN+rVV10's values differed by a median 0.013 eV (1%). But three of those searches ended with another path or site, and had values up to fourfold, or 1.5 eV, apart. RPBE has no dispersion term, so can put a state that dispersion binds, as it does a large adsorbed molecule, far too high. The methods' agreement is therefore also counted without it. A value “on a cluster” is a hybrid's on the slab, corrected to the named method on a cluster that is cut from it, and so isn't independent of that hybrid's."], "members": [{"member": "SiMe₃(NHSiMe₃)", "r²SCAN+rVV10": -1.29, "CCSD(T) on a cluster": -1.47, "HSE06-D3(BJ)": -1.41, "rev-vdW-DF2": -1.2, "RPBE": -0.24, "ωB97M-V on a cluster": -1.43}, {"member": "SiMe₄", "r²SCAN+rVV10": -0.97, "CCSD(T) on a cluster": -1.11, "HSE06-D3(BJ)": -1.06, "rev-vdW-DF2": -0.9, "RPBE": -0.25, "ωB97M-V on a cluster": -1.08}], "agreement": {"margin": 0.03, "all methods but CCSD(T) on a cluster and RPBE and ωB97M-V on a cluster": {"on_each_member's_sign": {"agree": 2, "disagree": 0}, "on_each_pair's_order": {"agree": 1, "disagree": 0}}, "all methods": {"on_each_member's_sign": {"agree": 2, "disagree": 0}, "on_each_pair's_order": {"agree": 0, "disagree": 0, "too_close_to_tell": 1}}, "HSE06-D3(BJ) against r²SCAN+rVV10": {"on_each_member's_sign": {"agree": 2, "disagree": 0}, "on_each_pair's_order": {"agree": 1, "disagree": 0}, "mean_difference": -0.105, "mean_absolute_difference_as_percent_of_the_mean_size": 9.3, "mean_absolute_difference_in_changes_between_members_as_percent_of_their_mean_size": 9.4}, "rev-vdW-DF2 against r²SCAN+rVV10": {"on_each_member's_sign": {"agree": 2, "disagree": 0}, "on_each_pair's_order": {"agree": 1, "disagree": 0}, "mean_difference": 0.08, "mean_absolute_difference_as_percent_of_the_mean_size": 7.1, "mean_absolute_difference_in_changes_between_members_as_percent_of_their_mean_size": 6.3}, "CCSD(T) on a cluster against r²SCAN+rVV10": {"on_each_member's_sign": {"agree": 2, "disagree": 0}, "on_each_pair's_order": {"agree": 1, "disagree": 0}, "mean_difference": -0.16, "mean_absolute_difference_as_percent_of_the_mean_size": 14.2, "mean_absolute_difference_in_changes_between_members_as_percent_of_their_mean_size": 12.5}, "RPBE against r²SCAN+rVV10": {"on_each_member's_sign": {"agree": 2, "disagree": 0}, "on_each_pair's_order": {"agree": 0, "disagree": 0, "too_close_to_tell": 1}, "mean_difference": 0.885, "mean_absolute_difference_as_percent_of_the_mean_size": 78.3, "mean_absolute_difference_in_changes_between_members_as_percent_of_their_mean_size": 103.1}, "ωB97M-V on a cluster against r²SCAN+rVV10": {"on_each_member's_sign": {"agree": 2, "disagree": 0}, "on_each_pair's_order": {"agree": 1, "disagree": 0}, "mean_difference": -0.125, "mean_absolute_difference_as_percent_of_the_mean_size": 11.1, "mean_absolute_difference_in_changes_between_members_as_percent_of_their_mean_size": 9.4}}}]}